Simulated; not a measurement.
{"formula": "U6Co12Ge4C", "space_group": "Im-3m", "property": "relaxed structure and formation energy", "method": {"name": "r²SCAN", "program": "dft", "known_error": "On compounds of Pa to Cm in our tests, with or without rVV10, it missed over 50 measured formation enthalpies by 0.07 to 0.08 eV per atom and 147 volumes by 2.2% on average. Its competing phases and elements may have used any of our builds. Put on one zero, their energies agreed within 0.13 meV per atom in nine of ten, but about one magnetic run in fifty ended in another state."}, "notes": ["A learned potential took the relaxation's first steps, and DFT finished it. No distortion of lower symmetry was looked for, except any that an order of spins or orbitals brings, so the crystal may be unstable against one.", "The values with spin–orbit coupling rest on a further run, with no atom moved and the spins started along c. All the others leave it out. With Pa to Cm we haven't tested the coupling's effect on the formation energy against measurement, and it can differ much between functionals and between programs.", "The hull is built from a list of measured and predicted phases of these elements, in the same method. Most of those were relaxed by a learned potential and then loosely by DFT, which in a few left the potential's cell as it was.", "In our tests the cohesive energies of 22 transition metals missed by 0.4 eV per atom on average, and a compound carries its elements' errors in proportion.", "In our tests the cohesive energies of Th to Cm missed by up to 1 eV per atom.", "The states at the Fermi level are averaged over about 0.1 eV.", "Our list of phases has no other structure of this formula, so none was compared.", "r²SCAN puts the magnetic metals Cr, Fe and Co too low in energy beside many of their compounds, so one that has been made can seem unstable, most of all where that element is among its competing phases. In our tests, the formation energies of CoSb, Co₂P, Zr₂Co, HfCo₂, FeGe, FeSi and Cr₃Si lay about 0.1 to 0.2 eV per atom above measured ones, but those of Pt's alloys with Cr or Fe (CrPt₃, FePt, FePt₃ and Fe₃Pt) lay about as far below.", "A partly filled 5f shell has several states in r²SCAN, and a calculation can end in one that is up to 0.1 eV per atom above the lowest, with another gap and another ranking of the magnetic orders. In our tests, r²SCAN's volumes for metals with moments on uranium ran from 4% too small to 7% too large.", "The moments on uranium are the spins alone, without the orbital moment, which opposes the spin and is usually as large or larger. The real moments on uranium, and their order, may be quite different, and in many such metals they vanish.", "Uranium has no stable isotope, so this crystal is radioactive.", "DFT can miss strong correlation in the 5f bands of uranium, so the real states at the Fermi level may be quite different.", "r²SCAN can give a metal moments that are too large, or that the real one lacks, and can choose the wrong order."], "structure": {"cell": {"a": 8.717}, "sites": [["U", "12e", 0.2831, 0, 0], ["Co", "24h", 0, 0.3494, 0.3494], ["Ge", "8c", 0.25, 0.25, 0.25], ["C", "2a", 0, 0, 0]], "relaxed_in": "r²SCAN", "before_relaxation": {"source": "a calculated one from the Materials Project", "space_group": "Im-3m", "cell": {"a": 8.682}, "sites": [["U", "12e", 0.2793, 0, 0], ["Co", "24h", 0, 0.3511, 0.3511], ["Ge", "8c", 0.25, 0.25, 0.25], ["C", "2a", 0, 0, 0]]}}, "values": {"formation_energy_eV_per_atom": -0.273, "energy_above_hull_meV_per_atom": 0, "cohesive_energy_eV_per_atom": 5.17, "band_gap_eV": 0.0, "states_at_fermi_level_per_eV_per_atom": 1.06, "unenhanced_sommerfeld_coefficient_mJ_per_K2_per_mol_of_atoms": 2.49, "density_g_per_cm3": 12.22, "volume_Å3_per_atom": 14.4, "magnetic_order": "ferrimagnetic", "kind_of_order_is_decided_in_this_method": true, "net_moment_μB_per_formula_unit": 2.09, "formation_energy_with_spin_orbit_eV_per_atom": -0.318, "band_gap_with_spin_orbit_eV": 0.0, "states_at_fermi_level_with_spin_orbit_per_eV_per_atom": 1.11, "dimensions_of_bonding": 3, "is_polar": false, "nearest_neighbours_Å": {"U–C": 2.47, "Co–Ge": 2.5}, "neighbours": {"U": "1 C at 2.47 Å, 8 Co (4 at 2.65 and 4 at 3.10 Å), 4 Ge at 3.10 Å and 4 U at 3.49 Å", "Co": "2 Ge at 2.50 Å, 6 Co (4 at 2.54 and 2 at 2.63 Å) and 4 U (2 at 2.65 and 2 at 3.10 Å)", "Ge": "6 Co at 2.50 Å and 6 U at 3.10 Å [icosahedron]", "C": "6 U at 2.47 Å [CU₆ octahedron]"}, "lowest_mixture_of_other_formulas": [{"formula": "U2Co3Ge", "space_group": "P6_3/mmc", "share_of_atoms": 0.522, "formation_energy_eV_per_atom": -0.268, "structure_is_from": "the Materials Project"}, {"formula": "UCo2Ge2", "space_group": "I4/mmm", "share_of_atoms": 0.217, "formation_energy_eV_per_atom": -0.407, "structure_is_from": "the Materials Project"}, {"formula": "Co", "share_of_atoms": 0.152}, {"formula": "U2CoC2", "space_group": "I4/mmm", "share_of_atoms": 0.109, "formation_energy_eV_per_atom": -0.246, "structure_is_by_analogy": true}], "energy_above_that_mixture_meV_per_atom": -18}, "measured": ["Measurements find no magnetic order, down to 2 K, by SQUID magnetometry, on a polycrystal (Soudé et al., Journal of Alloys and Compounds, 2011)."], "notes_on_the_results": {"notes": ["The formation energy is relative to α-U, ferromagnetic fcc Co (lower in r²SCAN than its usual form), diamond Ge and graphite.", "The relaxed crystal is itself among the listed phases, one from the Materials Project, and the Materials Project or the COD lists a sample in its space group."]}, "run_times": {"relaxation_and_ground_state": ["The learned potential PET-OMat, first guess at the structure, which DFT may not use (23 atoms): 17 s on 4 vCPUs (AMD EPYC).", "r²SCAN single point (23 atoms, 3×3×3 k-mesh, spin-polarised): 64 s on 4 vCPUs (AMD EPYC).", "r²SCAN single point, 2 runs (23 atoms, 6×6×6 k-mesh, spin-polarised, light settings): 3.6 to 6.5 min each on 16 vCPUs (AMD EPYC).", "r²SCAN single point, 7 runs (23 atoms, 6×6×6 k-mesh, spin-polarised, light settings): 14 to 38 min each on 32 vCPUs, summing to 2.7 h.", "r²SCAN relaxation, 2 runs (spin-polarised): 3.0 min (23 atoms, 5×5×5 k-mesh, 6 steps) and 13 min (46 atoms, 54 k-points, 7 steps) on 16 vCPUs (AMD EPYC).", "r²SCAN single point (23 atoms, 6×6×6 k-mesh, light settings): 26 s on 4 vCPUs (AMD EPYC).", "r²SCAN single point, 72 runs (spin-polarised): from 16 s to 5.8 min (both of those: 23 atoms, 6×6×6 k-mesh, light settings) on 16 vCPUs, summing to 2.7 h.", "r²SCAN single point, with its SCF unconverged, 7 runs (23 atoms, 6×6×6 k-mesh, spin-polarised, light settings): 12 to 21 min each on 16 vCPUs (AMD EPYC), summing to 1.8 h.", "r²SCAN single point with band energies (23 atoms, 256 k-points, bands at 47 k-points, spin-polarised): 40 s on 16 vCPUs (AMD EPYC).", "r²SCAN single point with density of states (23 atoms, 4×4×4 k-mesh, 8×8×8 k-mesh for the density of states, spin-polarised): 23 s on 16 vCPUs (AMD EPYC).", "r²SCAN+SOC single point with density of states (23 atoms, 4×4×4 k-mesh, 8×8×8 k-mesh for the density of states): 1.9 min on 16 vCPUs (AMD EPYC).", "Together these used 165 vCPU-hours."]}}